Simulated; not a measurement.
{"formula": "C10H17N3O4", "space_group": "P2_1", "property": "refractive index and optical absorption", "method": {"name": "r²SCAN+rVV10 by independent particles, moved to HSE06's gap, without excitons, local fields, phonons or spin–orbit coupling", "program": "dft", "known_error": "In our tests on three crystals of molecules or rare-gas atoms the refractive index was 6 to 9% too high, partly because their relaxed cells are denser than the measured ones."}, "notes": ["The onsets rest on HSE06's gap, which is too narrow in such crystals, and leave out excitons, which lower a real edge and so take back much of that error, or reverse it. In our two tests, that gap lay 0.3 and 0.4 eV above the measured edge of absorption.", "The remaining notes are on the crystal's structure and ground state.", "In a crystal of molecules, the gap in r²SCAN+rVV10 was typically 35 to 45% narrower than by G₀W₀ in our tests."], "structure": {"cell": {"a": 6.429, "b": 8.681, "c": 10.091, "beta": 104.01}, "sites": [["C", "2a", 0.0311, 0, 0.4547], ["C", "2a", 0.0803, 0.0381, 0.0288], ["C", "2a", 0.0953, 0.1802, 0.1245], ["C", "2a", 0.187, 0.4408, 0.5306], ["C", "2a", 0.1409, 0.1292, 0.273], ["C", "2a", 0.2403, 0.535, 0.7588], ["C", "2a", 0.1911, 0.8687, 0.4599], ["C", "2a", 0.2167, 0.0799, 0.9296], ["C", "2a", 0.3079, 0.4047, 0.677], ["C", "2a", 0.3578, 0.21, -0.001], ["H", "2a", 0.0526, 0.7485, 0.9018], ["H", "2a", 0.0851, 0.5148, 0.0233], ["H", "2a", 0.1465, 0.9369, 0.0891], ["H", "2a", 0.0989, 0.0864, 0.5318], ["H", "2a", 0.1716, 0.3417, 0.4628], ["H", "2a", 0.1189, 0.1244, 0.8327], ["H", "2a", 0.2669, 0.5329, 0.4884], ["H", "2a", 0.2448, 0.5024, 0.8636], ["H", "2a", 0.2552, 0.2945, 0.709], ["H", "2a", 0.3411, 0.6365, 0.7599], ["H", "2a", 0.3341, 0.3615, 0.1546], ["H", "2a", 0.3129, 0.9839, 0.9084], ["H", "2a", 0.3198, 0.637, 0.2876], ["H", "2a", 0.384, 0.951, 0.6381], ["H", "2a", 0.4808, 0.4014, 0.6898], ["H", "2a", 0.4213, 0.6457, 0.1632], ["H", "2a", 0.458, 0.7742, 0.5865], ["O", "2a", 0.166, 0.7748, 0.3647], ["O", "2a", 0.3239, 0.1375, 0.3483], ["O", "2a", 0.3911, 0.5738, 0.2316], ["O", "2a", 0.4809, 0.7604, 0.0325], ["N", "2a", -0.0199, 0.0688, 0.3184], ["N", "2a", 0.2761, 0.2652, 0.1001], ["N", "2a", 0.3456, 0.8591, 0.5745]], "relaxed_in": "r²SCAN+rVV10", "starting_structure": "a measured one from the Crystallography Open Database"}, "values": {"refractive_index_at_long_wavelengths": 1.62, "electronic_permittivity": 2.63, "refractive_index_at_589_nm": 1.64, "refractive_index_at_589_nm_by_polarisation": {"along b": 1.58, "at 34° from c": 1.65, "at 20° from a": 1.68}, "birefringence_at_long_wavelengths": 0.091, "birefringence_at_589_nm": 0.099, "abbe_number": 55, "onset_of_direct_absorption_at_1_per_μm_eV": 6.21, "onset_above_band_gap_eV": 0.02, "onset_of_direct_absorption_at_10_per_μm_eV": 6.3, "direct_absorption_at_589_nm_per_μm": 0, "efficiency_of_an_ideal_solar_cell_0.5_μm_thick_by_direct_absorption_percent": 0.0}, "ground_state": {"method": "r²SCAN+rVV10", "program": "dft", "energy_above_hull_meV_per_atom": 117, "magnetic_order": "none"}, "notes_on_the_results": {"notes": ["Every transition is moved up by 1.19 eV, which makes the least direct gap 6.21 eV, as in HSE06. The band gap in HSE06 is 6.19 eV, and without phonons nothing is absorbed between the two.", "The transition across r²SCAN+rVV10's least direct gap, at Γ, is weak: its Kane energy 2|p|²/m is 0.38 eV, as a mean over polarisations. The first transition at that point whose mean Kane energy is 1 eV or more lies 0.33 eV higher. But absorption is strong just above that gap, so the transition across the least direct gap doesn't describe the edge.", "Some polarisation reaches 1 per μm at 6.21 eV, and at 6.55 eV all of them do, a spread of 0.33 eV. The first polarisation lies at 4° from a and the last nearly perpendicular to the ab plane, 90° apart.", "Up to 13 eV, the mean ε₂, smoothed by 0.1 eV, has peaks of 1.0 at 6.4 eV, 2.1 at 7.4 eV and 1.7 at 9.3 eV.", "The remaining notes are on the crystal's structure and ground state.", "Its volume ends 8% smaller than in the measured structure from which it began. The calculation leaves out thermal and zero-point expansion."]}, "run_times": {"this_property": ["HSE06 single point with band energies (68 atoms, 12 k-points, bands at 7 k-points): 70 s on 16 vCPUs (Intel Xeon).", "r²SCAN+rVV10 single point with independent-particle optics (68 atoms, 36 k-points, 242 bands, k·p interpolation between the k-points): 61 s on 16 vCPUs (Intel Xeon).", "r²SCAN+rVV10 single point with independent-particle optics (68 atoms, 36 k-points, 1 k-point for the optics, 103 empty bands): 31 s on 16 vCPUs (AMD EPYC).", "Together these used 43 vCPU-minutes."]}}